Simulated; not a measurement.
{"subject": "Diffusion of one Zn adatom at an A step (with a square microfacet) of Ti(0001)", "series": ["Adatoms at an A step (with a square microfacet) of Ti(0001), in which the adatom changes", "Zn adatoms at an A step (with a square microfacet) of metals' close-packed faces, in which the substrate's metal changes"], "substrate": "The cell has Ti₁₀₈ and one adatom, in 8.70 × 20.62 Å at 90°, and is 25.1 Å high. It was cut from the hcp crystal (a = 2.901 Å in PBEsol, and r²SCAN+rVV10's c/a of 1.580), with close-packed rows along x, and its lowest 54 atoms are held. The slab is the vicinal (1 0 -1 8) face, whose straight steps have no kinks and lie only four or five rows apart. In PBEsol the slab's moments of over 0.3 μB are of both signs. The clean slab was relaxed in each semilocal method, also from one random shake, which found nothing lower by over 0.02 eV. No other reconstruction was tried, whatever the real face does.", "method": {"PBEsol": "Plane-wave PAW in the DFT code, with a cutoff of 420 eV (the middle of a smooth one), 4 × 2 k-points shifted off Γ, Gaussian smearing of 0.15 eV extrapolated to zero, and a dipole correction. Spin is collinear, with a free moment. Each site and saddle is converged to 0.03 eV/Å on DFT's own forces, and each saddle's DFT curvature along its path is negative or nearly zero, unless a doubt says otherwise. Forces had an SCF tolerance of 1e-6 eV an atom, which is looser than the default. Each energy had the default, and the program's search for lower electronic states. In a magnetic slab that search keeps the order of the slab's moments.", "r²SCAN+rVV10": "Converged in the same way at its own lattice constant (+0.9%), with a cutoff of 450 eV. PBEsol's points didn't give its barriers, so it had a search of its own, from those paths.", "RPBE": "Converged in the same way at its own lattice constant (+2.3%), with a cutoff of 420 eV. PBEsol's points didn't give its barriers, so it had a search of its own, from those paths.", "search": "The learned potential PET-MAD-S v1.6.0, corrected to this case's 52 PBEsol points, proposed the structures. From 20 unlike places it found 4 sites and traced 3 paths between sites, and 2 exchanges with one surface atom, of which DFT followed the lowest if it came within about 0.6 eV of the hops. Every energy here is DFT's, but which sites a saddle joins, and the stability of each point in other directions, rest on that corrected potential.", "left_out": "The energies have no zero-point or thermal part, and no spin–orbit coupling. The cell is neutral, and the surface has no defects but those named."}, "known_errors": ["Against 5 measured barriers along steps, r²SCAN+rVV10's median error is 35% (0.27 eV), and against 10 measured Ehrlich–Schwoebel barriers it is 0.15 eV (120% of their mean size), with 0.68 eV the worst. PBEsol's are 39% and 136%, and RPBE's 30% and 98%. Always guessing the median measured value would err by 18% and 0.05 eV (44%), so both miss our marks. It was noticed afterwards that one measured descent probably counts from a trap at the step's brink. Counted so, r²SCAN+rVV10's median error falls to 0.10 eV (85%), which still misses. Real steps have kinks, at which descent can be easier. On flat faces, mostly of metals, r²SCAN+rVV10's barriers have a median error of 26% against 87 measurements, which misses our mark of 20%.", "Against 26 measured adsorption energies of metal atoms, nearly all on metals, r²SCAN+rVV10's median error is 26% (0.53 eV; always guessing the measured median gives 15%), and it binds too strongly in 21. That misses our mark of 10%.", "A harder search from other starts, begun on another potential, was made for 7 random cases of this sort (1 slower one had not ended, and may do worse). It changed none of 27 barriers by over 0.03 eV, and 1 more had a value in only one of the searches. Rearranged structures are only met by chance, and it met one over 0.1 eV below the usual search's lowest in none of those cases.", "In 4 random cases at steps, one more layer with a finer k-mesh and more vacuum changed barriers by a mean of 0.02 eV (4% of their mean size) and at most 0.05 eV, and adsorption energies by a mean of 0.01 eV (1% or less of their mean size) and at most 0.01 eV. It changed one case's Ehrlich–Schwoebel barriers by more, from +0.09 to -0.06 eV by a hop, and from -0.07 to -0.16 by exchange. Wider terraces weren't tried. "], "meanings": "An adsorption energy is from the clean slab and the free atom, and is negative where the atom binds. The terrace's hop runs along the step, between the first and second rows behind the edge's own. A barrier for descending counts from the lowest site at the brink, or from the terrace's if the brink has none. An Ehrlich–Schwoebel barrier is the descent's saddle less that of the terrace's hop. In an exchange the adatom takes the place of an atom of the edge, and pushes it out to the step's foot. Exchange on the terrace and along the foot isn't covered, though on some (100) faces it is the terrace's easier move.", "doubts": ["Some of these results are doubtful; see the notes after them."], "energies_eV": {"barrier for hopping on the terrace": {"PBEsol": 0.08, "r²SCAN+rVV10": 0.055, "RPBE": 0.088}, "barrier for hopping along the step's foot": {"PBEsol": 0.308, "r²SCAN+rVV10": 0.315, "RPBE": 0.246}, "barrier for descending by a hop": {"PBEsol": 0.688, "r²SCAN+rVV10": 0.695, "RPBE": 0.494}, "Ehrlich–Schwoebel barrier, by a hop": {"PBEsol": 0.738, "r²SCAN+rVV10": 0.611, "RPBE": 0.443}, "barrier for descending by exchange": {"PBEsol": 0.273, "r²SCAN+rVV10": 0.246, "RPBE": 0.479}, "Ehrlich–Schwoebel barrier, by exchange": {"PBEsol": 0.322, "r²SCAN+rVV10": 0.163, "RPBE": 0.428}, "energy at the step's foot, from the terrace": {"PBEsol": -0.381, "r²SCAN+rVV10": -0.559, "RPBE": -0.373}, "adsorption energy at the step's foot": {"PBEsol": -2.243, "r²SCAN+rVV10": -2.325, "RPBE": -1.524}}, "agreement_between_methods": ["The barrier for hopping along the step's foot spans 0.069 eV among these 3 methods, or 24% of their mean size.", "The adsorption energy at the step's foot spans 0.801 eV among these 3 methods, or 39% of their mean size.", "Of descent by a hop and descent by exchange, descent by exchange is lower in PBEsol and r²SCAN+rVV10, while the two lie within 0.02 eV in RPBE.", "They agree on the sign of each energy that more than one of them gives."], "rates_per_second": {"about": "At 25, 100, 250 and 400 °C, for crossing one copy of that saddle from the site that its barrier counts from, by transition-state theory with no tunnelling or recrossing. Every method takes PBEsol's prefactors, which treat the adatom alone, on a held slab, as a quantum harmonic oscillator. The prefactors haven't been checked against measurements, and an error of 0.1 eV in a barrier changes a rate 49-fold at 25 °C and 5.6-fold at 400 °C.", "hopping on the terrace": {"prefactor": "2.2e12, 2.2e12, 2.2e12, 2.2e12 (from vibrations of 2.1, 2.3 and 4.4 THz at the site, and 2.1 and 4.4 THz across the saddle)", "note": "The barrier is under 3 kT from 25 °C in r²SCAN+rVV10, and from 100 °C in PBEsol and RPBE. The motion is then no longer by separate hops, and the rate is only a scale.", "PBEsol": "9.7e10, 1.8e11, 3.7e11, 5.5e11", "r²SCAN+rVV10": "2.6e11, 3.9e11, 6.4e11, 8.4e11", "RPBE": "7.1e10, 1.4e11, 3.1e11, 4.8e11", "fastest_over_slowest": "3.6, 2.8, 2.1, 1.8"}, "hopping along the step's foot": {"prefactor": "3.2e12, 3.1e12, 3.1e12, 3.1e12 (from vibrations of 2.7, 3.0 and 4.3 THz at the site, and 2.4 and 4.6 THz across the saddle)", "PBEsol": "2.0e7, 2.2e8, 3.4e9, 1.5e10", "r²SCAN+rVV10": "1.5e7, 1.8e8, 2.9e9, 1.4e10", "RPBE": "2.2e8, 1.5e9, 1.3e10, 4.5e10", "fastest_over_slowest": "15, 8.5, 4.6, 3.3"}, "descending by a hop": {"prefactor": "2.0e12, 2.0e12, 2.0e12, 2.0e12 (from vibrations of 1.3, 2.1 and 4.7 THz at the site, and 1.8 and 3.5 THz across the saddle)", "PBEsol": "4.7e0, 1.0e3, 4.7e5, 1.4e7", "r²SCAN+rVV10": "3.6e0, 8.2e2, 4.0e5, 1.2e7", "RPBE": "8.9e3, 4.2e5, 3.5e7, 4.0e8", "fastest_over_slowest": "2.5e3, 5.2e2, 86, 32"}, "descending by exchange": {"prefactor": "2.2e12, 2.2e12, 2.2e12, 2.2e12 (assumed to be that for hopping on the terrace, so these rates may be tenfold off or more)", "PBEsol": "5.3e7, 4.5e8, 5.1e9, 2.0e10", "r²SCAN+rVV10": "1.5e8, 1.0e9, 9.3e9, 3.1e10", "RPBE": "1.7e4, 7.4e5, 5.3e7, 5.6e8", "fastest_over_slowest": "8.7e3, 1.4e3, 1.8e2, 56"}}, "sites_and_saddles_in_PBEsol": {"terrace site": {"nearest_neighbours_A": "1 Ti at 2.61, 2 Ti at 2.66", "distance_beyond_the_edge's_row_A": -3.33, "height_over_the_edge's_row_A": 2.03, "most_displaced_atom_of_the_slab": "Ti, by 0.10 Å", "adatom's_Hirshfeld_moment_muB_along_the_top_layer's": 0.0, "change_in_the_work_function_eV": -0.04, "atoms_around_the_adatom_A": "Zn 0.00 0.00 0.00; Ti 0.00 -1.21 -2.32; Ti 1.47 1.37 -1.74; Ti -1.47 1.37 -1.74; Ti 0.00 3.61 -1.20; Ti 2.89 -1.22 -2.16; Ti -2.89 -1.22 -2.16; Ti 0.00 0.95 -4.03"}, "saddle on the terrace": {"energy_over_the_terrace_site_eV": 0.08, "nearest_neighbours_A": "1 Ti at 2.55, 1 Ti at 2.66, 1 Ti at 2.87", "distance_beyond_the_edge's_row_A": -3.97, "height_over_the_edge's_row_A": 2.07, "most_displaced_atom_of_the_slab": "Ti, by 0.15 Å", "adatom's_Hirshfeld_moment_muB_along_the_top_layer's": 0.0, "change_in_the_work_function_eV": -0.05, "adatom's_rough_share_of_the_motion_along_the_path": 0.91, "atoms_around_the_adatom_A": "Zn 0.00 0.00 0.00; Ti -1.00 -0.54 -2.28; Ti 0.50 2.03 -1.65; Ti 1.89 -0.57 -2.08; Ti -2.35 1.94 -1.51; Ti 0.47 -3.05 -2.55"}, "site at the brink": {"energy_over_the_terrace_site_eV": 0.13, "nearest_neighbours_A": "1 Ti at 2.50, 2 Ti at 2.75", "distance_beyond_the_edge's_row_A": -1.3, "height_over_the_edge's_row_A": 2.07, "most_displaced_atom_of_the_slab": "Ti, by 0.25 Å", "adatom's_Hirshfeld_moment_muB_along_the_top_layer's": 0.01, "change_in_the_work_function_eV": 0.0, "atoms_around_the_adatom_A": "Zn 0.00 0.00 0.00; Ti -0.01 -0.63 -2.42; Ti 1.40 1.65 -1.69; Ti -1.41 1.65 -1.69; Ti 2.86 -0.65 -2.06; Ti -2.87 -0.65 -2.06"}, "saddle of the descent by a hop": {"energy_over_the_terrace_site_eV": 0.818, "nearest_neighbours_A": "1 Ti at 2.69, 1 Ti at 2.70", "distance_beyond_the_edge's_row_A": 1.23, "height_over_the_edge's_row_A": 1.87, "most_displaced_atom_of_the_slab": "Ti, by 0.05 Å", "adatom's_Hirshfeld_moment_muB_along_the_top_layer's": -0.01, "change_in_the_work_function_eV": -0.05, "adatom's_rough_share_of_the_motion_along_the_path": 0.96, "atoms_around_the_adatom_A": "Zn 0.00 0.00 0.00; Ti 1.43 -0.80 -2.13; Ti -1.46 -0.80 -2.12; Ti -0.02 -3.11 -2.49; Ti 1.44 1.40 -3.80; Ti -1.46 1.40 -3.80"}, "saddle of the descent by exchange": {"energy_over_the_terrace_site_eV": 0.403, "nearest_neighbours_A": "1 Ti at 2.53, 1 Ti at 2.59, 1 Ti at 2.61, 1 Ti at 2.91, 1 Ti at 2.93, 1 Ti at 3.03", "distance_beyond_the_edge's_row_A": -0.53, "height_over_the_edge's_row_A": 0.7, "most_displaced_atom_of_the_slab": "Ti, by 1.79 Å, with its neighbours 1 Ti at 2.22 Å", "adatom's_Hirshfeld_moment_muB_along_the_top_layer's": 0.02, "change_in_the_work_function_eV": 0.04, "adatom's_rough_share_of_the_motion_along_the_path": 0.48, "atoms_around_the_adatom_A": "Zn 0.00 0.00 0.00; Ti 0.52 2.40 -0.58; Ti 1.52 -1.79 -1.09; Ti -1.52 -1.83 -1.09; Ti -2.82 0.52 -0.44; Ti -1.31 0.46 -2.58; Ti 2.92 0.64 -0.44; Ti 1.48 0.46 -2.64; Ti 0.02 -2.10 -3.32; Ti 0.05 3.09 -2.64"}, "site at the step's foot": {"energy_over_the_terrace_site_eV": -0.381, "nearest_neighbours_A": "2 Ti at 2.65, 1 Ti at 2.77, 2 Ti at 2.87", "distance_beyond_the_edge's_row_A": 2.53, "height_over_the_edge's_row_A": -0.08, "most_displaced_atom_of_the_slab": "Ti, by 0.08 Å", "adatom's_Hirshfeld_moment_muB_along_the_top_layer's": 0.02, "change_in_the_work_function_eV": 0.03, "atoms_around_the_adatom_A": "Zn 0.00 0.00 0.00; Ti 1.46 -0.31 -2.18; Ti -1.46 -0.31 -2.18; Ti 0.00 2.21 -1.68; Ti 1.42 -2.44 -0.49; Ti -1.42 -2.44 -0.49; Ti 0.00 -2.75 -2.77; Ti 2.88 2.17 -1.57; Ti -2.89 2.18 -1.57"}, "saddle along the step's foot": {"energy_over_the_terrace_site_eV": -0.073, "nearest_neighbours_A": "1 Ti at 2.51, 2 Ti at 2.81, 1 Ti at 2.98", "distance_beyond_the_edge's_row_A": 3.03, "height_over_the_edge's_row_A": -0.11, "most_displaced_atom_of_the_slab": "Ti, by 0.09 Å", "adatom's_Hirshfeld_moment_muB_along_the_top_layer's": 0.02, "change_in_the_work_function_eV": 0.01, "adatom's_rough_share_of_the_motion_along_the_path": 0.84, "atoms_around_the_adatom_A": "Zn 0.00 0.00 0.00; Ti 0.00 -0.83 -2.37; Ti -1.42 1.71 -1.72; Ti 1.42 1.71 -1.71; Ti 0.00 -2.92 -0.63; Ti -2.86 -0.81 -2.21; Ti 2.86 -0.81 -2.21; Ti -2.88 -2.98 -0.52; Ti 2.88 -2.98 -0.52"}}, "clean_surface": {"work_function_eV": {"PBEsol": 4.03, "r²SCAN+rVV10": 3.87, "RPBE": 3.72}, "largest_Hirshfeld_moment_of_an_atom_muB": {"PBEsol": 0.54, "r²SCAN+rVV10": 1.8, "RPBE": 1.23}}, "free_atom": {"moment_muB": {"PBEsol": 0.0, "r²SCAN+rVV10": 0.0, "RPBE": 0.0}}, "notes_on_the_results": {"doubts": ["The search in PBEsol ended with a site or path that DFT hadn't converged and that might change a barrier."]}, "run_times": ["r²SCAN+rVV10 relaxation of a bulk metal in the DFT code (2 atoms): 12 s on 8 vCPUs (AMD EPYC).", "r²SCAN+rVV10 relaxation of a clean slab (108 atoms): 258 s on one H100.", "PBEsol relaxation of a bulk metal in the DFT code (2 atoms): 9 s on 8 vCPUs (AMD EPYC).", "PBEsol relaxation of a clean slab (108 atoms): 36 s on one H100.", "PBEsol relaxation of a clean slab (108 atoms): 3,318 s on 16 vCPUs (Intel Xeon 6975P-C).", "search for sites and paths on the learned potential PET-MAD-S v1.6.0 (109 atoms): 301 s on 8 vCPUs (AMD EPYC).", "PBEsol single points that steer the search in the DFT code, 10 runs (109 atoms): 38 to 90 s each on one H100.", "search for sites and paths on the learned potential PET-MAD-S v1.6.0, corrected to the DFT points so far, 16 runs (109 atoms): 233 to 1,236 s each on 8 vCPUs (AMD EPYC, Intel Xeon).", "PBEsol points that settle a minimum, and its search for lower states, in the DFT code, 3 runs (109 atoms): 94 to 122 s each on one H100.", "PBEsol points that settle a saddle, and its search for lower states, in the DFT code, 7 runs (109 atoms): 98 to 217 s each on one H100.", "PBEsol single point of a clean slab, with the search for lower states, in the DFT code (108 atoms): 70 s on one H100.", "PBEsol states of a free atom in the DFT code (1 atoms): 11 s on 8 vCPUs (AMD EPYC).", "PBEsol single points for the adatom's vibrations in the DFT code, 6 runs (109 atoms): 66 to 87 s each on one H100.", "r²SCAN+rVV10 single point of a clean slab, with the search for lower states, in the DFT code (108 atoms): 91 s on one H100.", "r²SCAN+rVV10 states of a free atom in the DFT code (1 atoms): 23 s on 8 vCPUs (AMD EPYC).", "r²SCAN+rVV10 points that settle a minimum, and its search for lower states, in the DFT code, 7 runs (109 atoms): 71 to 158 s each on one H100.", "r²SCAN+rVV10 points that settle a saddle, and its search for lower states, in the DFT code, 15 runs (109 atoms): 61 to 218 s each on one H100.", "r²SCAN+rVV10 single points that steer the search in the DFT code, 13 runs (109 atoms): 18 to 55 s each on one H100.", "search for sites and paths on the learned potential PET-MAD-S v1.6.0, corrected to the DFT points so far (109 atoms): 340 s on 16 vCPUs (Intel Xeon).", "RPBE relaxation of a bulk metal in the DFT code (2 atoms): 9 s on 8 vCPUs (AMD EPYC).", "RPBE relaxation of a clean slab, 2 runs (108 atoms): 24 to 63 s each on one H100.", "RPBE single point of a clean slab, with the search for lower states, in the DFT code (108 atoms): 40 s on one H100.", "RPBE states of a free atom in the DFT code (1 atoms): 7 s on 8 vCPUs (AMD EPYC).", "RPBE points that settle a minimum, and its search for lower states, in the DFT code, 3 runs (109 atoms): 54 to 84 s each on one H100.", "RPBE points that settle a saddle, and its search for lower states, in the DFT code, 7 runs (109 atoms): 75 to 144 s each on one H100.", "RPBE single points that steer the search in the DFT code, 4 runs (109 atoms): 17 to 46 s each on one H100."]}